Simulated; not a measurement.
{"film": "amorphous In–Ga–Zn oxide (In:Ga:Zn = 1:3:6)", "defect": "one added H", "series": "Added H atoms in amorphous In–Ga–Zn oxide (In:Ga:Zn = 1:3:6), from site to site", "method": "Plane-wave PAW DFT in our DFT code, at the one k-point (¼, ¼, ¼) and at the film's own fixed lattice. r²SCAN found the structures, with the middle of a smooth cutoff at 330 eV in the searches and then at 540 eV. HSE06, DD-PBE0 and HISS are single points at those structures, at 510 eV. DD-PBE0 has 1/ε∞ = 0.288 of exact exchange, by the film's calculated ε∞, and HISS is a double range-separated hybrid. An even number of electrons was relaxed without spin, and then tested for a lower magnetic state in r²SCAN, but in the hybrids only at saddles with a narrow gap. \"HSE06, relaxed\" is no single point, but has each structure converged again in HSE06. At each charge DFT relaxed starting structures about the site, and for a full shell that stayed there a learned potential proposed more. The lowest form at the site was taken, which needn't be the lowest in the cell. Where hops were searched, it then settled, step by step, into any lower minimum that it reaches with its electrons kept, either over less than 0.2 eV or, if that minimum is no hop away, by a way no higher than its lowest hop. Values are for the settled form unless they say otherwise. H was searched throughout one sphere, of radius 3.5 Å about an O, so its forms lie at different places. At +1 it's a hydroxyl. At −1 it was searched as H⁻ on metal, and separately as a hydroxyl beside two electrons that metals trap within 4.2 Å of the H, and a level takes the lower of those in each method unless it says otherwise. That second search mostly began by drawing two metals together as the O between them made way. It had no learned potential, hops or settling, so how fast its form arises is unknown, and charge 0 wasn't started from it. A formation energy has the Fermi level at the conduction edge, counts O from ½O₂ and H from ½H₂ at rest, and has Kumagai and Oba's correction for a charge's images. A level (q/q′) is the Fermi level at which those charges tie. Levels are counted from the same method's conduction edge in the perfect cell, with its atoms at rest, so a negative one is in the gap and a positive one in the band. That edge is at Γ, from a 2×2×2 mesh. Electrons that spread over more than a quarter of the atoms are the band's, and give no value. Atoms' shares and charges, lengths and harmonic wavenumbers are r²SCAN's. A free energy adds the ideal gas and three modes for each atom that comes or goes, and no other change in the film's vibrations or edges. To see whether the glass itself had relaxed, each full shell's form was undone, with any missing O put back in the best of up to 25 holes. A form one hop away wasn't, and may include such a gain. It's the end of one of the lowest few hops, and others may end lower. In, Ga and Zn count as bonded to O within 2.65, 2.35 and 2.5 Å, and to H within 2.45, 2.2 and 2.25. A bond to O is broken or made if it passes that by 0.15 Å on both sides. Coordinates are in Å from the O, the vacant site, the H or the middle of two H.", "film's_making": "The film is modelled by 8 cubic, periodic and stoichiometric cells of 154 atoms, with no surface and no hydrogen of their own. A learned potential cooled each from a melt, at 10 K/ps from 1,900 to 700 K, at no pressure. r²SCAN relaxed the cells to zero pressure, though a cube keeps a shear stress of about 1 GPa, and aged them: it put a vacancy (neutral, and +2) or a proton at each O, or a hydride beside each metal atom, relaxed, undid that and relaxed again, and kept any form that was over 0.04 eV lower with no O–O or metal–metal bond. A wider search can still find lower ones. A sputtered or ALD film isn't made so, and its structure may differ.", "known_errors": "At 34 sites r²SCAN's search was repeated with twice the effort and another seed. Of their 60 forms, 49 kept their energy within 0.05 eV. Seven came out lower, by up to 0.4 eV (about 30% of r²SCAN's gap), and four higher, by up to 0.75. Forms in five compositions were relaxed again in cells eight times as large, in r²SCAN at the lower cutoff and with no new search. Some bare vacancies then gave their electrons to the band, and fell by 0.4 to 1.5 eV (30% of r²SCAN's gap or more), so the small cell can hold forms that a film wouldn't. They were all three neutral ones whose filled level lay within 0.3 eV of the conduction edge, three of 13 from there to 0.7, and seven of nine at +1 within 0.6, but none of 13 deeper forms. With electrons kept at the defect, 39 levels moved by 0.05 eV (root mean square; 4% of that gap), and 81 formation energies by 0.06, but 20 others, in which more than five atoms move over 0.5 Å, by 0.18 (15%). At the same structures, 16 r²SCAN levels differed in VASP by 0.04 eV, and 40 formation energies by 0.07 (root mean squares; 3 and 5% of the gap). From each method's conduction edge, 29 levels lay on average 0.57 eV higher in r²SCAN than in the RPA with G₀W₀'s edge, and 0.40 higher in HSE06 (19 and 14% of G₀W₀'s gap). DD-PBE0's and HISS's differed from the RPA's by 2 and 5% of it (root mean squares), though their gaps are 17% wider. Those tests were made before the hydroxyl was searched at −1. With about twice the starts its energy stayed within 0.05 eV at 17 of 24 sites, fell at six, by up to 0.3 eV (about 25% of r²SCAN's gap), and rose at one, by 0.4. A site then also starts from the whole cell's other minima, which lowered about one in eight, by a median of 0.3 eV and up to 1.2. Others may be missed by as much. In cells eight times as large, 20 forms with two electrons trapped beside one H were relaxed again too. Five of the nine whose filled level lay over r²SCAN's conduction edge or within 0.3 eV of it gave them to the band, but none of 11 deeper ones. With their electrons kept, their levels moved by 0.05 eV (root mean square; 3% of r²SCAN's gap). With the hydroxyl, 13 r²SCAN levels differed in VASP by 0.02 eV (2% of the gap), and 11 lay on average 0.57 eV over the RPA's, HSE06's 0.36 over, DD-PBE0's 0.04 under and HISS's 0.06 over (19, 12, 1 and 2% of G₀W₀'s gap). The correction for images puts its whole charge at the H, which by a model of two point charges lowers its level by about 0.02 eV.", "lab_check": "We found no measured thermodynamic level or formation energy of this defect in an amorphous film, so those and their trends with composition are unchecked. r²SCAN and HSE06 make H a shallow donor in crystalline ZnO, In₂O₃ and β-Ga₂O₃, as H or muonium is observed to be, while DD-PBE0 and HISS put its (+1/−1) level 0.3 eV under β-Ga₂O₃'s conduction edge. In dense amorphous InGaZnO₄ each method makes the lowest H⁺ stabler than the lowest H⁻ up to the conduction edge, in all eight cells, and in HSE06 no neutral atom was stable at any of 58 sites, as measured carriers and muons imply. A hydroxyl beside two trapped electrons, which was searched after that check, is stabler than the cell's lowest H⁺ at the edge in one of them in DD-PBE0 and HISS, and in none in r²SCAN or HSE06. With no bar set, H⁻'s filled level there (at the 50 or so sites where it stood out from the valence band) was on average 27% shallower in HSE06 than a measured state that grows with H but may be OH's, and 3 to 6% deeper in HISS and DD-PBE0. Five of hydrogen's harmonic wavenumbers in crystalline ZnO and In₂O₃ were 5.3% from measured ones in r²SCAN (root mean square, with the stretches' anharmonicity taken out), which just misses our bar of 5%. HSE06's gap of amorphous InGaZnO₄ is 21% under measured ones, and DD-PBE0's and HISS's are 8 to 9% over.", "cell": {"atoms": "In7 Ga21 Zn42 O84", "side_Å": 12.47, "film's_density_g/cm³": 5.44}, "site": "cell 4, site 107, an O that was chosen at random, apart from its cell's others, but its defect then led to a lower form of the cell, in which it needn't be a typical one", "cell's_gap_eV": {"r²SCAN": 1.44, "HSE06": 2.63, "DD-PBE0": 3.71, "HISS": 3.53, "HSE06, relaxed": 2.68}, "calculated_static_permittivity_in_the_correction": 11.7, "charges": [{"charge": "+1", "starting_structures": "51, of which 11 went to another place or bonding", "hydrogen_is": "a hydroxyl", "hydrogen": [{"nearest_O_Å": 0.97, "next_O_Å": 2.22, "between_those_O_Å": 3.13, "nearest_O's_metals": "Zn at 1.97 Å (4 O), In at 2.15 Å (5 O)", "Bader_charge_e": 0.57}], "from_the_chosen_site_Å": 4.68, "film's_change": {"furthest_move": "O by 1.03 Å", "move_over_0.5_Å": "4 O and 2 Zn", "bonds_broken": "2 Zn–O", "bonds_made": "4 Zn–O"}, "atoms_within_3.5_Å_xyz": "H 0.00 0.00 0.00; O -0.74 0.36 0.51; O 1.55 -0.07 -1.58; Zn -0.19 1.70 1.85; In -2.42 -0.71 -0.29; O -1.15 -2.43 -0.37; O 1.82 1.74 1.16; Zn 1.97 -0.16 1.96; Zn 0.05 0.29 -2.77; In 1.80 1.89 -0.97; O -1.56 -0.67 -2.33; O 0.96 -1.85 2.21; O -0.09 2.93 -0.94; Zn 0.04 -3.04 0.97; O 0.56 0.67 3.27; Zn -2.19 2.68 -0.06", "H's_wavenumbers_cm⁻¹": [3636, 1014, 525], "formation_energy_eV": {"r²SCAN": -0.7, "HSE06": -0.4, "DD-PBE0": 0.06, "HISS": 0.03, "HSE06, relaxed": -0.38}, "of_which_the_images'_correction_in_r²SCAN_eV": 0.09}, {"charge": "0", "searched_without": "any start from the hydroxyl beside trapped electrons, which with one electron may be a form too, and the lowest", "starting_structures": "2, of which 1 trapped their charge elsewhere in the film and 1 gave electrons to the conduction band", "no_form": "r²SCAN found none here, and the hybrids weren't tried."}, {"charge": "−1", "searched_as": "H⁻ on metal", "starting_structures": "45, of which 6 went to another place or bonding and 1 gave electrons to the conduction band", "hydrogen_is": "H on metal", "hydrogen": [{"nearest_O_Å": 2.538, "its_metals": "Zn at 1.67 Å (3 O), In at 1.91 Å (5 O)", "Bader_charge_e": -0.43}], "from_the_chosen_site_Å": 2.93, "film's_change": {"furthest_move": "Zn by 0.56 Å", "move_over_0.5_Å": "1 Zn"}, "atoms_within_3.5_Å_xyz": "H 0.00 0.00 0.00; Zn -1.49 -0.74 0.12; In 0.77 1.49 0.90; O 1.05 -1.23 -1.95; Zn 0.30 -1.25 2.47; O 0.03 0.71 2.71; Zn 1.78 0.53 -2.18; O 1.87 2.06 -0.86; O -1.41 -1.94 1.73; O -1.18 2.64 0.68; O -2.74 0.37 1.16; O 1.84 -1.86 1.53; O -1.83 1.23 -2.13; O -2.02 -1.89 -1.33; Zn -2.56 1.78 -0.47; Ga -0.57 -1.92 -2.48; O 2.86 0.91 1.55", "H's_wavenumbers_cm⁻¹": [1520, 971, 574], "highest_filled_Kohn–Sham_level_with_over_8%_on_H,_where_near_or_over_the_valence_edge_eV": {"HSE06": -2.45, "DD-PBE0": -3.51, "HISS": -3.33, "HSE06, relaxed": -2.48}, "formation_energy_eV": {"r²SCAN": 0.04, "HSE06": -0.18, "DD-PBE0": -0.67, "HISS": -0.63, "HSE06, relaxed": -0.22}, "of_which_the_images'_correction_in_r²SCAN_eV": 0.13, "to_add_for_a_free_energy_eV": {"for its H, against 0.05 bar of H₂": {"100 °C": 0.3, "250 °C": 0.42}}}, {"charge": "−1", "searched_as": "a hydroxyl beside two trapped electrons", "starting_structures": "92, of which 18 went to another place or bonding, 19 gave electrons to the conduction band and 4 trapped their charge elsewhere in the film", "hydrogen_is": "a hydroxyl", "hydrogen": [{"nearest_O_Å": 0.974, "next_O_Å": 2.01, "between_those_O_Å": 2.83, "nearest_O's_metals": "Zn at 2.04 Å (5 O), Zn at 2.05 Å (4 O), Ga at 2.11 Å (5 O)", "Bader_charge_e": 0.6}], "trapped_electrons": {"of_the_highest_filled_level": "Zn with 3 O has 16% (and gains 0.43 e), Zn with 3 O has 14% (and gains 0.47 e), Zn with 3 O has 11% (and gains 0.31 e)", "closest_of_those_metals": "Zn–Zn at 2.51 Å, against 3.28 in the perfect film"}, "from_the_chosen_site_Å": 3.42, "film's_change": {"furthest_move": "O by 2.12 Å", "move_over_0.5_Å": "2 O and 3 Zn", "bonds_broken": "5 Zn–O", "bonds_made": "1 In–O and 4 Zn–O"}, "atoms_within_3.5_Å_xyz": "H 0.00 0.00 0.00; O 0.76 -0.38 0.48; O -0.45 1.52 -1.25; Zn 1.54 1.23 1.46; Zn 2.03 -1.55 -0.63; Zn 1.57 1.19 -1.83; O -2.25 -1.00 -1.11; O -1.13 -2.22 1.23; Ga 0.62 -1.90 1.94; Ga -2.02 0.75 -1.81; Ga -2.51 -1.06 0.77; O -2.42 0.68 1.38; O 0.03 2.51 1.76; O 2.36 2.04 -0.22; Zn -0.45 3.11 -0.09; Zn -1.21 1.45 2.80; O 0.96 -0.71 3.26; O 3.20 -0.23 -1.35", "H's_wavenumbers_cm⁻¹": [3570, 874, 753], "trapped_electrons'_Kohn–Sham_level_eV": {"r²SCAN": -0.9, "HSE06": -1.63, "DD-PBE0": -2.59, "HISS": -2.21, "HSE06, relaxed": -1.62}, "formation_energy_eV": {"r²SCAN": 0.21, "HSE06": 0.07, "DD-PBE0": -0.34, "HISS": -0.06, "HSE06, relaxed": 0.03}, "of_which_the_images'_correction_in_r²SCAN_eV": 0.05, "to_add_for_a_free_energy_eV": {"for its H, against 0.05 bar of H₂": {"100 °C": 0.44}}, "relaxed_at_+1,_in_r²SCAN_at_the_lower_cutoff": {"over_the_form_given_at_+1_eV": 0.18, "film's_furthest_atom_from_its_first_place_Å": 0.8}}], "level_(+1/−1)_from_the_conduction_edge_eV": {"r²SCAN": 0.37, "HSE06": 0.11, "DD-PBE0": -0.36, "HISS": -0.33, "HSE06, relaxed": 0.08}, "that_level_with_each_form_at_−1_eV": {"searched as H⁻ on metal": {"r²SCAN": 0.37, "HSE06": 0.11, "DD-PBE0": -0.36, "HISS": -0.33, "HSE06, relaxed": 0.08}, "searched as a hydroxyl beside two trapped electrons": {"r²SCAN": 0.45, "HSE06": 0.23, "DD-PBE0": -0.2, "HISS": -0.05, "HSE06, relaxed": 0.2}}, "stable_charge_at_the_conduction_edge,_before_any_hop": {"r²SCAN": "+1", "HSE06": "+1", "DD-PBE0": "−1", "HISS": "−1", "HSE06, relaxed": "+1"}, "those_methods_agree_on_it": false, "notes": ["Adding this defect and undoing it lowered the cell by 0.12 eV in r²SCAN, so the search began again from the lower cell, in which the chosen O may have moved, and all values are counted from that.", "At charge +1, it settled outside the places or the bonding that were searched, and the values are for where it went."], "note_on_the_runs": "A run of rough relaxations has up to four, with the time of all and the steps of the longest.", "run_times": ["rough r²SCAN relaxations of a search, in our DFT code, 62 runs (154 to 155 atoms): 41 to 602 s each on 8 vCPUs (AMD EPYC, Intel Xeon).", "relaxations with a learned potential, and not DFT, 4 runs (155 atoms): 5 to 6 s each on one shared H100.", "r²SCAN relaxation and single point, in our DFT code, 5 runs (154 to 155 atoms): 184 to 427 s each on 8 vCPUs (AMD EPYC, Intel Xeon).", "single points in HSE06, DD-PBE0, HISS, with the search for lower states, in our DFT code, 3 runs (154 to 155 atoms): 33 to 38 s each on one H200.", "HSE06 relaxation and single point, in our DFT code, 3 runs (154 to 155 atoms): 19 to 21 s each on one H200.", "r²SCAN force constants by finite differences, in our DFT code, 3 runs (155 atoms): 232 to 536 s each on 8 vCPUs (AMD EPYC).", "the molecule H₂ in each method, in our DFT code (2 atoms): 46 s on one H200.", "rough r²SCAN relaxations of a search, in our DFT code, 26 runs (154 to 155 atoms): 189 to 932 s each on 4 vCPUs (AMD EPYC, Intel Xeon).", "single points in HSE06, DD-PBE0, HISS, with the search for lower states, in our DFT code (155 atoms): 50 s on one H100.", "HSE06 relaxation and single point, in our DFT code (155 atoms): 35 s on one H100.", "single points in r²SCAN, HSE06, DD-PBE0, HISS, with the search for lower states, in our DFT code (154 atoms): 105 s on one H200.", "single points in HSE06, with the search for lower states, in our DFT code (154 atoms): 30 s on one H200.", "r²SCAN relaxation and single point, in our DFT code (154 atoms): 20 s on one H200."]}